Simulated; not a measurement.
{"formula": "(NH4)2HgCl4·H2O", "space_group": "Pbam", "property": "relaxed structure and formation energy", "method": {"name": "r²SCAN+rVV10", "program": "dft", "known_error": "On molecular and organic crystals with hydrogen in our tests, none with a Hubbard U, it put 14 formation energies 0.1 eV per atom below their measured enthalpies, and made volumes 5% too small, on average. Its competing phases and elements may have used any of our builds. Put on one zero, their energies agreed within 0.13 meV per atom in nine of ten, but about one magnetic run in fifty ended in another state."}, "notes": ["The values with spin–orbit coupling rest on a further run, with no atom moved. All the others leave it out.", "The hull is built from a list of measured and predicted phases of these elements, in the same method. Most of those were relaxed by a learned potential and then loosely by DFT, which in a few left the potential's cell as it was.", "The formation energy leaves out zero-point energy, which matters with so much hydrogen, and in our tests those of compounds rich in N–H bonds lay 0.06 to 0.19 eV per atom below their measured enthalpies.", "The cohesive energy is relative to free atoms, and not to free molecules.", "A label such as N1 counts that element's sites, in the structure's order.", "Our list of phases has no other structure of this formula, so none was compared.", "In a crystal of molecules, the gap in r²SCAN+rVV10 was typically 35 to 45% narrower than by G₀W₀ in our tests."], "values": {"formation_energy_eV_per_atom": -0.79, "energy_above_hull_meV_per_atom": 0, "cohesive_energy_eV_per_atom": 3.11, "band_gap_eV": 3.12, "gap_is_direct": false, "least_direct_gap_eV": 3.13, "density_g_per_cm3": 3.01, "volume_Å3_per_atom": 12.17, "magnetic_order": "none", "formation_energy_with_spin_orbit_eV_per_atom": -0.788, "band_gap_with_spin_orbit_eV": 3.09, "least_direct_gap_with_spin_orbit_eV": 3.11, "dimensions_of_bonding": 0, "is_polar": false, "nearest_neighbours_Å": {"H–O": 0.98, "N–H": 1.02, "H–Cl": 2.16, "Hg–Cl": 2.42}, "neighbours": {"N1 and N2": "4 H at 1.02 to 1.03 Å", "H1 and H2": "1 N at 1.02 Å, facing 2 Cl at 2.67 Å (N–H···Cl 125°)", "H3 and H5": "1 N at 1.03 Å, facing 1 Cl at 2.25 to 2.30 Å (N–H···Cl 150 to 168°)", "H4": "1 N at 1.03 Å, facing 1 Cl at 2.16 Å (N–H···Cl 157°)", "H6": "1 O at 0.98 Å, facing 1 Cl at 2.20 Å (O–H···Cl 168°)", "H7": "1 N at 1.03 Å, facing 1 O at 1.84 Å (N–H···O 171°)", "Hg": "4 Cl (2 at 2.42 and 2 at 2.75 Å, the nearest two 169° apart) [HgCl₄, with angles of 90, 92, 95 and 169°; 2 more Cl at 3.29 Å]", "O": "2 H at 0.98 Å (106° apart)", "Cl1": "2 Hg at 2.75 Å (90° apart)", "Cl2": "4 H (1 at 2.16, 2 at 2.20 and 1 at 2.25 Å)", "Cl3": "1 H at 2.30 Å (bonded to another atom) and 1 Hg at 2.42 Å"}, "shortest_distances_of_other_pairs_Å": {"Hg–Hg": 3.88}, "lowest_mixture_of_other_formulas": [{"formula": "NH4Cl", "space_group": "P-43m", "share_of_atoms": 0.667, "formation_energy_eV_per_atom": -0.706, "structure_is_from": "the Materials Project"}, {"formula": "HgCl2", "space_group": "Pnma", "share_of_atoms": 0.167, "formation_energy_eV_per_atom": -0.845, "structure_is_from": "the Materials Project"}, {"formula": "H2O", "space_group": "R-3", "share_of_atoms": 0.167, "formation_energy_eV_per_atom": -1.067, "structure_is_from": "the Materials Project"}], "energy_above_that_mixture_meV_per_atom": 0}, "measured": ["Measured at 299 K: a = 8.473 Å, b = 11.929 Å and c = 9.197 Å (Zeitschrift für Kristallographie - New Crystal Structures 218, 29, 2003; COD 8100310). The relaxed volume is 5.7% smaller. In the measured cell, the relaxed fractional coordinates put every atom but H within 0.10 Å of its measured place, and every H within 0.75 Å. A measured place of H is often rough, above all where it was found with X-rays, which hardly see H and put it too near the atom that it is bonded to.", "Measured: volume 12.91 Å³/atom (299 K, diffraction)."], "structure": {"cell": {"a": 8.449, "b": 11.803, "c": 8.788}, "sites": [["N", "4g", 0.0762, 0.3493, 0], ["N", "4h", 0.1025, 0.2983, 0.5], ["H", "4g", -0.0093, 0.7226, 0], ["H", "4g", 0.1928, 0.3272, 0], ["H", "4h", 0.1652, 0.3731, 0.5], ["H", "4h", 0.1785, 0.2299, 0.5], ["H", "8i", 0.0322, 0.2914, 0.4053], ["H", "8i", 0.0877, 0.5208, 0.3112], ["H", "8i", 0.0512, 0.3971, 0.0955], ["Hg", "4e", 0, 0, 0.2207], ["O", "4f", 0, 0.5, 0.2442], ["Cl", "4g", 0.2052, 0.0765, 0], ["Cl", "4h", 0.252, 0.5534, 0.5], ["Cl", "8i", 0.123, 0.8156, 0.246]], "relaxed_in": "r²SCAN+rVV10", "before_relaxation": {"source": "a measured one from the Crystallography Open Database", "space_group": "Pbam", "cell": {"a": 8.473, "b": 11.929, "c": 9.197}, "sites": [["N", "4g", 0.0774, 0.3429, 0], ["N", "4h", 0.1024, 0.3037, 0.5], ["H", "4g", 0.026, 0.675, 0], ["H", "4g", 0.135, 0.28, 0], ["H", "4h", 0.159, 0.367, 0.5], ["H", "4h", 0.169, 0.245, 0.5], ["H", "8i", 0.0414, 0.301, 0.4203], ["H", "8i", 0.082, 0.517, 0.3], ["H", "8i", 0.1, 0.3833, 0.0797], ["Hg", "4e", 0, 0, 0.2232], ["O", "4f", 0, 0.5, 0.2407], ["Cl", "4g", 0.2018, 0.0763, 0], ["Cl", "4h", 0.2483, 0.559, 0.5], ["Cl", "8i", 0.1164, 0.8214, 0.2498]]}}, "notes_on_the_results": {"notes": ["DFT reaches this structure both by itself and after a learned potential has taken the relaxation's first steps. No distortion of lower symmetry was looked for, except any that an order of spins or orbitals brings, so the crystal may be unstable against one.", "Its volume ends 6% smaller than in the measured structure from which it began. The calculation leaves out thermal and zero-point expansion.", "Through its 4 Cl, Hg shares an edge with 1 Hg. That count leaves out N and O.", "The strongest bonds, judged by their lengths, form separate Hg₂Cl₆, NH₄ and H₂O groups and single Cl atoms, and the shortest contact between those is H–O at 1.84 Å. Between atoms other than H it is N–O at 2.86 Å.", "The formation energy is relative to N₂ molecules, H₂ molecules, solid Hg, O₂ molecules and Cl₂ molecules.", "No moments survive from a start with parallel spins.", "The band gap is indirect, from the zone-boundary point k = (0, 0, 0.5) to Γ. The least direct gap lies at Γ. Here k is in the reciprocal axes of the conventional cell."]}, "run_times": {"relaxation_and_ground_state": ["The learned potential PET-MAD, first guess at the structure, which DFT may not use (72 atoms): 49 s on 4 vCPUs (AMD EPYC).", "r²SCAN+rVV10 single point, 3 runs (72 atoms): from 15 s (8 k-points) to 36 s (18 k-points, spin-polarised) on 16 vCPUs (Intel Xeon), summing to 87 s.", "r²SCAN+rVV10 relaxation, 3 runs (72 atoms): from 40 s (8 k-points, 10 steps) to 66 s (18 k-points, 9 steps) on 16 vCPUs (Intel Xeon), summing to 2.5 min.", "r²SCAN+rVV10 single point with band energies, 2 runs (72 atoms, 18 k-points): 54 s (bands at 48 k-points) and 65 s (bands at 15 k-points) on 16 vCPUs.", "r²SCAN+rVV10+SOC single point with band energies (72 atoms, 8 k-points, bands at 14 k-points): 52 s on 16 vCPUs (Intel Xeon).", "Together these used 1.9 vCPU-hours."]}}